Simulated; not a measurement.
{"formula": "KLiPtCl6", "space_group": "P312", "property": "electric field gradients and quadrupole couplings", "method": {"name": "r²SCAN+rVV10", "program": "dft", "known_error": "In our tests on 74 crystals, 83 quadrupole couplings of various elements lay typically 10% from the measured ones, and within 25% four times in five, though small ones can be far off."}, "notes": ["The gradients are for atoms at rest. Vzz is the tensor's principal value of largest size. A coupling is the size of eQVzz/h, for the isotope's tabulated quadrupole moment Q (Stone, IAEA, INDC(NDS)-0833, 2021).", "Spin–orbit coupling is left out, which can move the gradients at and beside Pt. In our tests it moved some heavy elements' by next to nothing, and Bi's in Bi₂Se₃ by over half.", "The remaining notes are on the crystal's structure and ground state.", "In our tests on compounds of Rh, Ir, Pd, Pt or Au with oxygen or a halogen, the gap in r²SCAN+rVV10 was typically 30 to 50% narrower than HSE06's, which may itself be too wide.", "With spin–orbit coupling a gap in r²SCAN+rVV10 is usually too narrow, so it needn't be nearer the real one than the gap without."], "structure": {"cell": {"a": 6.288, "c": 6.82}, "sites": [["K", "1a", 0, 0, 0], ["Li", "1d", "1/3", "2/3", 0.5], ["Pt", "1f", "2/3", "1/3", 0.5], ["Cl", "6l", 0.3736, 0.0224, 0.6976]], "relaxed_in": "r²SCAN+rVV10", "starting_structure": "a calculated one from the Alexandria database"}, "values": {"sites": {"K": {"Vzz_1e21_V_per_m2": -1.47, "asymmetry": 0.0, "isotope": "39K", "quadrupole_coupling_size_MHz": 2.14, "highest_NQR_line_MHz": 1.07}, "Li": {"Vzz_1e21_V_per_m2": 0.026, "asymmetry": 0.0, "isotope": "7Li", "quadrupole_coupling_size_MHz": 0.025, "highest_NQR_line_MHz": 0.013}, "Pt": {"Vzz_1e21_V_per_m2": null}, "Cl": {"Vzz_1e21_V_per_m2": 27.3, "asymmetry": 0.16, "Vzz_axis": "towards a neighbouring Pt", "isotope": "35Cl", "quadrupole_coupling_size_MHz": 54.0, "highest_NQR_line_MHz": 27.1}}}, "ground_state": {"method": "r²SCAN+rVV10", "program": "dft", "energy_above_hull_meV_per_atom": 60, "magnetic_order": "none"}, "notes_on_the_results": {"notes": ["In 10²¹ V/m², Vzz comes out as +1.1 (asymmetry 0.00) at Pt. That isn't given as a value, since it's what is left of large parts that cancel, on which our codes have disagreed.", "By Löwdin's projections, Cl's p orbital along the axis of Vzz holds 1.52 electrons, and the two across it 1.97 each on average. These counts move charge from anions to cations, so they compare only between sites with like neighbours, and to about 0.03 electron. In our tests such counts followed large changes of a gradient, but not always those of about 10%."]}, "run_times": {"this_property": ["r²SCAN+rVV10 single point with electric field gradients (9 atoms, 192 k-points): 15 s on 4 vCPUs (AMD EPYC).", "r²SCAN+rVV10 single point (9 atoms, 192 k-points): 26 s on 4 vCPUs (Intel Xeon).", "Together these used 2.7 vCPU-minutes."]}}